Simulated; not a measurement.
{"formula": "TiGeO3", "space_group": "I4/m", "property": "orbital make-up of the electronic states", "method": {"name": "r²SCAN+U+rVV10 (U = 1.4 eV on Ti), with Löwdin's projections of the states", "program": "our DFT code", "known_error": "In our tests on eleven compounds of Cr to Ni, VASP's U, which acts on other orbitals than our DFT code's, gave the d states 1 to 9 points more of the valence edge, in one made the lowest empty state another band's, and moved the d states' centre up by up to 0.4 eV and the anion's p down by up to 0.6 in the five where those were compared, while another choice of orbitals often changes a share by 10 to 60% of itself."}, "notes": ["Our DFT code projects the states on free atoms' orbitals, made orthogonal by Löwdin's method, and our own script averages over energy, so counts and shares are approximate.", "A shell's centre is the mean energy of the middle 80% of its filled states, over all its element's atoms, and its marks are the means around their 10% and 90% points. Its count includes its share of the bonds, so a formally empty shell has one too.", "What a shell has below the lowest energy that is counted, as in the 2s bands of N, O and F, is left out, so its count can be short.", "Energies are from the valence-band top, and states are counted down to −12 eV, or −17 for Ge 4s. A shell may have gaps between its marks, so its centre is a mean and needn't be a level. Weight in a distant band can pull a mark far out, and the centre too.", "The U lowers the filled states of the shell that it acts on and raises the empty ones, so these figures depend on its size.", "The shares of the highest filled and the lowest empty state are means over any states that are degenerate with them. Those within 0.3 eV can differ, since a flatter band nearby can outweigh that state.", "The rest of the states lies in shells that aren't named, such as most elements' outer s, or in no orbital, as between the atoms. Most metals' empty p shells aren't projected on, so their neighbours' counts and shares take in part of that weight.", "The remaining notes are on the crystal's structure and ground state.", "In our tests on oxides, the gap in r²SCAN with a U missed measured ones by 0.5 eV on average, and was about as often too wide as too narrow."], "structure": {"cell": {"a": 12.173, "c": 3.691}, "sites": [["Ti", "8h", 0.0351, 0.3535, 0], ["Ge", "8h", 0.3118, 0.3607, 0], ["O", "8h", 0.0547, 0.763, 0], ["O", "8h", 0.1048, 0.5259, 0], ["O", "8h", 0.1744, 0.2959, 0]], "relaxed_in": "r²SCAN+U+rVV10 (U = 1.4 eV on Ti)", "starting_structure": "a guess, made by putting other elements into another crystal's structure, and relaxing or resizing it with learned potentials"}, "values": {"filled_shells": {"Ti 3d": {"electrons_per_atom": 1.9, "centre_eV": -4.01, "lower_mark_eV": -6.0, "upper_mark_eV": -1.7}, "Ge 4s": {"electrons_per_atom": 1.6, "centre_eV": -4.55, "lower_mark_eV": -7.7, "upper_mark_eV": -0.3}, "Ge 4p": {"electrons_per_atom": 1.1, "centre_eV": -3.08, "lower_mark_eV": -5.2, "upper_mark_eV": -0.4}, "O 2p": {"electrons_per_atom": 4.9, "centre_eV": -3.4, "lower_mark_eV": -5.9, "upper_mark_eV": -1.4}}, "shares_within_0.3_eV_of_the_valence_band_top_percent": {"O 2p": 44, "Ge 4s": 32, "Ge 4p": 18, "Ti 3d": 4, "the rest": 2}, "shares_within_0.3_eV_of_the_conduction_band_bottom_percent": {"Ti 3d": 84, "O 2p": 9, "Ge 4p": 6, "the rest": 1}, "shares_of_the_highest_filled_state_percent": {"O 2p": 46, "Ge 4s": 32, "Ge 4p": 16, "Ti 3d": 2, "the rest": 3}, "shares_of_the_lowest_empty_state_percent": {"Ti 3d": 88, "Ge 4p": 7, "O 2p": 5}}, "ground_state": {"method": "r²SCAN+U+rVV10", "program": "our DFT code", "energy_above_hull_meV_per_atom": 195, "magnetic_order": "none"}, "notes_on_the_results": {"notes": ["The remaining notes are on the crystal's structure and ground state.", "Another structure of this formula, one from the Materials Project in space group R-3, lies 76 meV per atom below the crystal."]}, "run_times": {"this_property": ["Our DFT code, r²SCAN+U+rVV10 single point with density of states (20 atoms, 7×7×7 k-mesh, 16×16×16 k-mesh for the density of states): 1.7 min on 16 vCPUs (AMD EPYC)."]}}